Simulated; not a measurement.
{"material": "amorphous Hf₂Si₂O₅N₂", "defect": "Mn in place of Si", "method": "These results are calculated by density functional theory, in the hybrid HSE06 unless a key names another functional. The film is modelled by 6 periodic cells, with no surface, which were chosen from 12 for a low energy, a wide gap and few dangling bonds. First the learned potential PET-MAD-S 1.6 quenched them from the melt at about 70 K/ps, with springs to keep hot anions from pairing. r²SCAN then aged each by keeping whichever of over 100 local disturbances lowered it, and r²SCAN+rVV10 relaxed it to zero stress. Plain r²SCAN then relaxed its atoms once more. Each site is a random Si atom of a cell. The film only relaxes about the defect, and isn't melted or annealed with it, so an impurity that was there during growth may be bonded otherwise. Our plane-wave PAW DFT code relaxed each charge at fixed volume and spin, first in r²SCAN (500 eV) from distorted starts and from the neighbouring charges' structures, and then in HSE06 (450 eV) from the best of those, at Γ. Spin–orbit coupling and zero-point motion are left out. Charged cells have Kumagai and Oba's correction, and vertical levels that of Gake et al., both in our own code, with the film's dielectric constants from perturbation theory in r²SCAN, at Γ in one to three of its cells.", "known_error": "In our tests, mostly on vacancies, H and main-group guests in oxides and nitrides, a site's thermodynamic level in HSE06 moved by 0.05 eV in VASP at the same structures (root mean square), by 0.2 in a cell four times as large, and by 0.2 with 60% more starts, which moved a mean of six sites by 0.1. Most hardly moved, and a few by 1 eV or more. Those starts moved HSE06's vertical levels by 0.4 eV, and formation energies in both HSE06 and r²SCAN by 0.2, apart from two sites in Si₃N₄. Where we compared them, HSE06's gaps of such cells lay from about 1.5 eV under measured ones (SiO₂ and AlN) to about 1 over (Nb₂O₅), so whether a level near an edge is in a real film's gap isn't settled.", "check_against_measurements": "We found no measured level of an identified defect in an amorphous nitride. In HSE06, eleven vertical levels in amorphous oxides were 0.9 eV from measured absorption, photoemission and detrapping energies (root mean square), which misses our bar of 0.6, though an absorption also has the attraction that these leave out. The error in a change was 1.2 eV, against 2.1 for predicting none. HSE06's thermodynamic levels in two silicate glasses failed against redox potentials in melts: under 80% of pairs were in order, and changes were worse than predicting none. A melt compensates each charge and these cells don't, and the errors follow the defect's charge, by about 1 eV for each unit.", "definitions": "A level is the Fermi level at which two relaxed charges are equal in energy, whatever barrier lies between them. A vertical level keeps the atoms of its first charge, and has no attraction between electron and hole. Each method's edges are its own highest filled and lowest empty levels of the same cell with nothing added. They can be tail states, and they and the film's own traps can lie on the miscoordinated atoms that a fast quench leaves. U is the level at which a charge gains an electron less that at which it loses one. It is given only at sites where every carrier is on or beside the defect, and the spin on the Mn changes in both steps with no bond between anions made or broken, so its mean needn't be the difference of the mean levels. A carrier counts as spread if under about half of it lies in a sphere of 15 atoms' volume. So small a cell can't hold a shallow, hydrogen-like state. A state with no unpaired electron is spin-restricted. Each method has its own state of each charge, which is the lowest that it found, except that one with a spread carrier has to be 0.7 eV lower to count, and one with a carrier trapped elsewhere 0.5 eV. Charges that weren't tried can be lower, as the film itself can trap further carriers. A bond is any contact within 0.45 Å of the covalent radii's sum that no third atom bridges at over 80°. Formation energies have the Fermi level at the method's own valence edge, and exchange atoms with δ-Mn and Si. They leave out what the glass itself gained, where undoing the defect shows a gain. If the Mn held all the change, its formal valence would be the charge plus 4. An atom's spin or share is that in its Voronoi cell.", "charges_tried": ["+1", "0", "−1", "−2"], "site": "4 of 6", "place_angstrom": [2.67, 4.69, 4.55], "bonds_of_the_Si_that_was_there_in_r2scan": "O at 1.62, O at 1.63, N at 1.73, N at 1.73 Å", "the_host_cells_atoms_by_number_of_bonds_in_r2scan": {"Hf": {"5": 7, "6": 10, "7": 2, "9": 1}, "N": {"3": 12, "4": 8}, "O": {"2": 21, "3": 29}, "Si": {"4": 19, "5": 1}}, "structure_before_relaxing_made_from_the_r2scan_host": {"lattice_angstrom": [[10.876, -0.064, -0.208], [-0.064, 11.077, -0.252], [-0.207, -0.256, 11.695]], "positions_angstrom": {"Hf1": [4.78, 10.76, 4.33], "Hf2": [4.6, 4.97, 7.13], "Hf3": [8.33, 6.34, 6.22], "Hf4": [5.16, 3.08, 9.85], "Hf5": [0.09, 10.51, 6.63], "Hf6": [8.18, 7.62, 2.85], "Hf7": [7.34, 10.61, 2.22], "Hf8": [6.65, -0.38, 10.93], "Hf9": [1.3, 1.28, 0.93], "Hf10": [2.22, 3.99, 10.44], "Hf11": [4.92, 8.63, 1.07], "Hf12": [3.78, 6.69, 9.64], "Hf13": [10.32, 2.46, 8.62], "Hf14": [0.69, 7.73, 10.58], "Hf15": [10.52, 0.1, 3.29], "Hf16": [7.01, 2.77, 0.82], "Hf17": [1.5, 6.82, 6.31], "Hf18": [8.03, 11.08, 7.68], "Hf19": [4.77, 5.28, 1.6], "Hf20": [4.99, 7.99, 6.64], "N21": [1.23, 8.74, 6.93], "N22": [5.94, 4.15, 11.49], "N23": [5.22, 6.91, -0.14], "N24": [10.38, 5.94, 6.03], "N25": [1.42, 2.44, 9.31], "N26": [2.34, 0.2, 10.92], "N27": [2.92, 3.88, 3.04], "N28": [2.6, 6.42, 4.58], "N29": [2.5, 8.68, 9.62], "N30": [9.64, 3.83, 10.02], "N31": [3.97, 4.68, 9.17], "N32": [8.99, 10.16, 6.06], "N33": [3.35, 6.75, 7.4], "N34": [7.63, 6.15, 10.36], "N35": [4.21, 8.77, 4.86], "N36": [0.73, 7.76, 0.91], "N37": [2.93, 9.2, 0.6], "N38": [7.1, 5.98, 1.68], "N39": [9.95, 5.52, 0.33], "N40": [0.99, 3.45, 0.55], "O41": [4.41, 1.54, 3.95], "O42": [8.0, 5.79, 4.16], "O43": [3.06, 1.56, 1.74], "O44": [8.05, 7.36, 7.91], "O45": [10.43, 0.84, 11.08], "O46": [8.97, 2.98, 0.71], "O47": [1.92, 6.05, 10.22], "O48": [5.91, 6.26, 6.28], "O49": [10.16, 6.56, 9.58], "O50": [6.83, 10.48, 4.31], "O51": [2.95, 5.06, 0.72], "O52": [0.26, 1.72, 2.59], "O53": [1.83, -0.13, 8.32], "O54": [3.73, 4.13, 5.65], "O55": [3.91, 1.2, 8.81], "O56": [4.19, 7.27, 2.45], "O57": [6.6, 0.81, 1.16], "O58": [8.64, 1.17, 3.49], "O59": [5.48, 5.11, 3.51], "O60": [5.2, 10.19, 2.43], "O61": [0.64, 0.15, 5.17], "O62": [4.99, 0.52, 6.43], "O63": [2.11, 8.69, 3.16], "O64": [3.95, 9.69, 7.68], "O65": [9.67, 3.47, 4.57], "O66": [7.55, 3.47, 2.97], "O67": [4.72, 9.78, 11.01], "O68": [9.97, 7.06, 2.67], "O69": [0.77, 10.41, 1.72], "O70": [10.16, 0.51, 8.09], "O71": [6.14, -0.03, 8.81], "O72": [5.58, 7.3, 8.75], "O73": [7.81, 8.03, 4.84], "O74": [7.32, 2.53, 5.41], "O75": [7.0, 8.71, 1.55], "O76": [5.14, 3.16, 1.84], "O77": [10.6, 3.35, 6.96], "O78": [6.58, 9.43, 6.66], "O79": [10.43, 9.32, 10.37], "O80": [1.26, 4.31, 5.27], "O81": [3.6, 2.69, 10.92], "O82": [8.03, 4.54, 6.93], "O83": [9.02, 9.62, 2.91], "O84": [6.49, 1.7, 10.66], "O85": [7.12, 8.82, 10.09], "O86": [5.87, 3.34, 7.69], "O87": [8.47, -0.17, 9.84], "O88": [0.91, 5.44, 2.44], "O89": [8.6, 10.68, 0.28], "O90": [8.11, 2.01, 7.83], "Si91": [10.18, 3.81, 0.02], "Si92": [-0.07, 6.49, 1.67], "Si93": [9.51, 10.56, 10.77], "Si94": [1.86, 4.35, 1.74], "Si95": [8.36, 2.63, 4.15], "Si96": [4.78, 0.11, 7.95], "Si97": [7.03, 5.05, 3.13], "Si98": [7.62, 9.53, 5.4], "Si99": [3.04, 9.82, 10.88], "Si100": [2.33, 9.36, 8.07], "Si101": [9.25, 5.5, 10.38], "Si102": [1.62, 9.0, 1.64], "Si103": [3.32, 7.76, 3.81], "Si104": [7.16, 7.45, 9.27], "Si105": [10.62, 4.28, 5.64], "Si106": [7.31, 3.11, 6.94], "Si107": [6.72, 6.01, -0.08], "Si108": [2.34, 1.04, 9.47], "Si109": [3.94, 2.45, 2.72], "Mn110": [2.67, 4.69, 4.55]}}, "gap_in_hse06_ev": 4.31, "gap_in_r2scan_ev": 3.32, "levels": [{"charges": "+1/0", "above_valence_edge_in_hse06_ev": 0.38, "below_conduction_edge_in_hse06_ev": 3.93, "above_valence_edge_in_r2scan_ev": 0.26}, {"charges": "0/−1", "above_valence_edge_in_hse06_ev": 1.35, "below_conduction_edge_in_hse06_ev": 2.96, "above_valence_edge_in_r2scan_ev": 1.18}, {"charges": "−1/−2", "above_valence_edge_in_hse06_ev": 2.12, "below_conduction_edge_in_hse06_ev": 2.2, "above_valence_edge_in_r2scan_ev": 1.87}], "vertical_levels": [{"from_charge": "+1", "to_charge": "0", "above_valence_edge_in_hse06_ev": 1.66, "below_conduction_edge_in_hse06_ev": 2.66}, {"from_charge": "0", "to_charge": "−1", "above_valence_edge_in_hse06_ev": 2.61, "below_conduction_edge_in_hse06_ev": 1.7}, {"from_charge": "−1", "to_charge": "0", "above_valence_edge_in_hse06_ev": 0.28, "below_conduction_edge_in_hse06_ev": 4.04}, {"from_charge": "−1", "to_charge": "−2", "above_valence_edge_in_hse06_ev": 3.73, "below_conduction_edge_in_hse06_ev": 0.58}, {"from_charge": "−2", "to_charge": "−1", "above_valence_edge_in_hse06_ev": 0.69, "below_conduction_edge_in_hse06_ev": 3.62}], "u_by_charge_in_hse06_ev": {"0": 0.98, "−1": 0.76}, "states_in_hse06": [{"charge": "+1", "unpaired_electrons": 2, "carriers": "on or beside the defect", "lowest_of_the_charges_tried_at_fermi_levels": "below 0.38 eV", "formation_energy_in_r2scan_ev": 3.62, "correction_included_in_hse06_ev": 0.2, "bonds_of_the_added_Mn": "O at 1.68, O at 1.72, N at 1.73, N at 1.77 Å", "atoms_with_most_spin": [{"atom": "Mn110", "spin": 1.9}], "other_minima": [{"uncorrected_energy_over_this_in_hse06_ev": -0.49, "unpaired_electrons": 4, "carriers": "some trapped elsewhere in the film"}], "unpaired_electrons_tried_in_either_method": [0, 2, 4], "starts": {"HSE06": 2, "r²SCAN": 17}, "largest_force_ev_per_angstrom": 0.024, "relaxed_positions_of_atoms_that_moved_over_0.15_angstrom": {"O80": [1.32, 4.44, 5.51]}}, {"charge": "0", "unpaired_electrons": 3, "carriers": "on or beside the defect", "lowest_of_the_charges_tried_at_fermi_levels": "above 0.38 eV and below 1.35 eV", "formation_energy_in_r2scan_ev": 3.89, "bonds_of_the_added_Mn": "O at 1.73, N at 1.80, O at 1.82, N at 1.87 Å", "atoms_with_most_spin": [{"atom": "Mn110", "spin": 2.84}], "unpaired_electrons_tried_in_either_method": [1, 3], "starts": {"HSE06": 1, "r²SCAN": 11}, "largest_force_ev_per_angstrom": 0.025, "relaxed_positions_of_atoms_that_moved_over_0.15_angstrom": {"N24": [10.23, 6.05, 6.1], "N27": [2.99, 3.84, 2.89], "N28": [2.5, 6.53, 4.59], "O77": [10.45, 3.41, 7.08], "O80": [1.27, 4.6, 5.77], "Si105": [10.51, 4.39, 5.82], "Mn110": [2.54, 4.74, 4.47]}}, {"charge": "−1", "unpaired_electrons": 4, "carriers": "on or beside the defect", "lowest_of_the_charges_tried_at_fermi_levels": "above 1.35 eV and below 2.12 eV", "formation_energy_in_r2scan_ev": 5.07, "correction_included_in_hse06_ev": 0.06, "bonds_of_the_added_Mn": "O at 1.83, O at 1.87, N at 1.94, N at 1.96 Å", "atoms_with_most_spin": [{"atom": "Mn110", "spin": 3.68}], "unpaired_electrons_tried_in_either_method": [0, 2, 4], "starts": {"HSE06": 1, "r²SCAN": 16}, "largest_force_ev_per_angstrom": 0.025, "relaxed_positions_of_atoms_that_moved_over_0.15_angstrom": {"N24": [10.22, 6.04, 6.09], "N27": [3.05, 3.89, 2.84], "N28": [2.42, 6.59, 4.57], "O54": [3.77, 3.87, 5.75], "O63": [2.14, 8.85, 3.13], "O77": [10.4, 3.39, 7.12], "O80": [1.3, 4.58, 5.91], "Si105": [10.54, 4.38, 5.86]}}, {"charge": "−2", "unpaired_electrons": 5, "carriers": "on or beside the defect", "lowest_of_the_charges_tried_at_fermi_levels": "above 2.12 eV", "formation_energy_in_r2scan_ev": 6.94, "correction_included_in_hse06_ev": 0.48, "bonds_of_the_added_Mn": "O at 1.95, N at 2.13, O at 2.13, N at 2.22 Å", "atoms_with_most_spin": [{"atom": "Mn110", "spin": 4.64}], "unpaired_electrons_tried_in_either_method": [1, 3, 5], "starts": {"HSE06": 1, "r²SCAN": 15}, "largest_force_ev_per_angstrom": 0.038, "relaxed_positions_of_atoms_that_moved_over_0.15_angstrom": {"Hf1": [4.89, 11.0, 4.4], "Hf2": [4.96, 5.1, 7.3], "Hf3": [8.11, 6.45, 6.16], "Hf5": [-0.05, 10.33, 6.78], "Hf11": [4.89, 8.62, 1.23], "Hf14": [0.64, 7.69, 10.43], "Hf16": [7.11, 2.66, 0.8], "Hf17": [1.55, 6.64, 6.45], "Hf18": [8.01, 11.25, 7.76], "Hf19": [4.56, 4.72, 1.13], "Hf20": [4.47, 8.01, 6.27], "N21": [1.1, 8.61, 7.19], "N23": [5.2, 6.8, 0.01], "N24": [10.09, 6.06, 6.02], "N27": [3.05, 3.75, 2.58], "N28": [2.81, 6.97, 4.95], "N32": [8.79, 10.05, 6.35], "N33": [3.33, 6.8, 7.58], "N35": [3.8, 9.38, 4.77], "N36": [0.71, 7.75, 0.76], "N38": [7.49, 6.03, 1.57], "O41": [4.34, 1.69, 4.02], "O42": [7.76, 5.85, 4.09], "O43": [3.12, 1.14, 1.81], "O47": [1.82, 6.04, 9.97], "O48": [5.77, 6.56, 6.05], "O50": [6.95, 10.6, 4.37], "O51": [2.7, 5.33, 0.57], "O52": [0.44, 1.71, 2.72], "O54": [4.05, 4.22, 5.97], "O56": [4.01, 7.65, 2.65], "O57": [6.8, 0.71, 1.13], "O59": [5.39, 5.12, 2.93], "O60": [5.31, 10.29, 2.5], "O61": [0.45, -0.02, 5.31], "O62": [5.09, 0.66, 6.56], "O63": [1.67, 8.76, 3.12], "O69": [0.6, 10.43, 1.55], "O72": [5.62, 6.87, 8.79], "O76": [5.25, 2.77, 1.74], "O77": [10.46, 3.52, 6.95], "O78": [6.17, 9.28, 6.4], "O79": [10.44, 9.29, 10.18], "O80": [1.26, 4.72, 5.56], "O81": [3.61, 2.96, 11.24], "O82": [7.39, 4.7, 6.91], "O85": [6.98, 8.7, 10.05], "O86": [5.83, 3.12, 7.89], "O89": [8.64, 10.45, 0.23], "O90": [8.18, 2.17, 7.83], "Si97": [6.99, 5.11, 2.9], "Si98": [7.47, 9.5, 5.49], "Si102": [1.49, 9.05, 1.54], "Si103": [3.04, 8.21, 3.84], "Si105": [10.55, 4.48, 5.64], "Si109": [3.92, 2.26, 2.59], "Mn110": [3.06, 4.84, 4.41]}}]}